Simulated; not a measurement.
{"molecule": "GaMe2(NHMe)", "what": "The cross section and rate for the ionisation of dimethyl(methylamido)gallium by electrons, with its polarisability, in the gas", "formula": "C3H10GaN", "ligands": {"Me": "methyl", "NHMe": "methylamido"}, "about": "Each species is calculated as one molecule in vacuum, in its lowest form found. Molecules are chosen to fill series, and some have never been made.", "series": ["The ions of MMe2(NHMe), in the gas", "The ions of GaMe2X, in the gas", "The ions of GaMeₙ(NHMe), in the gas", "The ions of GaMe₃₋ₙ(NHMe)ₙ, in the gas"], "method": {"structure": "The lowest form found of the neutral, a singlet, from starts that the learned potential OrbMol-v2 proposed. It was relaxed in ωB97X-D3(BJ), in PySCF.", "cross_section": "The binary-encounter-Bethe (BEB) model of Kim and Rudd (Phys. Rev. A 50, 3954), a formula with no fitted constant, on the binding and kinetic energies of Hartree–Fock orbitals from PySCF 2.15.1. Those are in def2-TZVP. The level with the largest share (100%) of the orbital that ωB97X-D3(BJ)'s ion lacks is moved to ωB97M-V's vertical ionisation energy, as is any that lies above that, and the others keep Hartree–Fock's energies, which are often too deep. The rates depend strongly on those levels, so they're rougher than the peak. It's the total over all the ions that a collision gives, but leaves out excitation followed by autoionisation. Orbitals of like energies are listed together. Atoms beyond Ne have that basis uncontracted, and SBKJC core potentials, after Huo and Kim (Chem. Phys. Lett. 319, 576). Ionisation from those cores is left out.", "on_G₀W₀'s_levels": "The same sum, on ωB97X-D3(BJ)'s orbitals in that basis, with their binding energies from PySCF's G₀W₀ (density-fitted, by analytic continuation), and with no level moved. Each estimates a band of the photoelectron spectrum, without spin–orbit coupling, though beyond about 20 eV a real band often breaks up into satellites. Levels that DFT puts deeper than 40 eV only keep DFT's energies, and are marked so. A level's make-up is Löwdin's, in the free atoms' orbitals.", "dipole_and_polarisability": "ωB97M-V without its VV10 term, in PySCF, with all electrons in x2c-TZVPPall and diffuse functions. The polarisability is the electronic part alone, from the dipole in small static fields."}, "checks_against_measurements": ["On 13 measured peak cross sections of main-group molecules (etchants, CO2 and halides of Si, Ga, Ge and Sn), BEB on Hartree–Fock's levels is off by a mean of 1.54 Å² (20.6%), and it misses the limits that were set beforehand (20% in values, 50% in their differences, and 85% of those with the right sign). Its mean signed error is -9.8%, and its largest is 3.71 Å². Its differences between related molecules are 38% off, and 10 of the 11 that are clearly not zero have the right sign. On those 13, BEB on G₀W₀'s levels is off by 22.7%, and misses the limits too. On 7 more (alcohols, oxides of nitrogen and C2H2), which are too few to judge, the two are off by 12.5% and 20.6%, or 16.1% and 19.5% with a rough value for SiMe4.", "The rates, and the cross sections away from the peak, aren't checked.", "On 240 measured photoelectron bands up to 20 eV, of 50 small closed-shell molecules with no metal (matched in order), G₀W₀ is off by a mean of 0.24 eV (1.6%) and at most 1.0 eV, which passes the limit of 3% that was set beforehand. On 58 measured first bands of closed shells, many with heavy atoms, G₀W₀ is off by a mean of 0.15 eV (1.3%) and at most 0.5 eV, which passes the limit of 3% that was set beforehand. Radicals' aren't checked.", "On 16 measured polarisabilities (of hydrides, halides, three metallocenes and OsO4), ωB97M-V is off by a mean of 0.31 Å³ (3.6%), which passes the limit of 6% that was set beforehand, as do its trends. It had no case like this one, so this counts as unchecked."], "vertical_ionisation_energy_eV": {"ωB97M-V": 8.44, "PBE0-D3(BJ)": 8.3, "r²SCAN-D4": 8.25, "B2GP-PLYP-D3(BJ)": 8.45, "CCSD(T)": 8.55}, "Hartree–Fock_orbitals_[binding_eV,kinetic_eV,electrons]": [[9.5, 40.7, 2, "moved to the ionisation energy"], [10.5, 34.7, 2], [11.7, 41.9, 2], [13.9, 29.3, 2], [14.5, 25.9, 6], [14.8, 25.5, 2], [15.5, 26.8, 2], [15.6, 36.4, 2], [17.3, 32.6, 2], [23.6, 41.9, 2], [24.8, 37.4, 4], [30.1, 174.0, 2], [31.0, 347.3, 8], [31.7, 220.3, 2], [122.2, 166.7, 6], [178.1, 88.6, 2], [305.1, 436.0, 6], [422.2, 601.9, 2]], "BEB_cross_section_Å²": {"10 eV": 0.267, "12 eV": 0.801, "15 eV": 1.96, "20 eV": 5.18, "30 eV": 9.66, "50 eV": 13.4, "70 eV": 14.3, "100 eV": 13.9, "200 eV": 11.2, "500 eV": 6.77, "1000 eV": 4.19}, "its_peak": {"eV": 75, "Å²": 14.3}, "BEB_rate_coefficient_for_Maxwellian_electrons_m³_per_s": {"kT = 2 eV": {"value": 4.4e-16, "with_the_methods'_highest_and_lowest_ionisation_energies": [4.2e-16, 4.8e-16]}, "kT = 3 eV": {"value": 3.1e-15, "with_the_methods'_highest_and_lowest_ionisation_energies": [3e-15, 3.3e-15]}, "kT = 5 eV": {"value": 1.9e-14, "with_the_methods'_highest_and_lowest_ionisation_energies": [1.9e-14, 2e-14]}, "kT = 10 eV": {"value": 9.8e-14, "with_the_methods'_highest_and_lowest_ionisation_energies": [9.8e-14, 9.9e-14]}}, "on_G₀W₀'s_levels": {"G₀W₀_levels_[binding_eV,kinetic_eV,electrons,make-up]": [[8.7, 42.2, 2, "76% N 2p"], [10.0, 37.2, 2, "73% C 2p"], [10.9, 46.7, 2, "37% C 2p, 32% N 2p"], [13.2, 30.6, 2, "52% C 2p, 34% H 1s"], [13.8, 26.7, 8, "58% C 2p, 37% H 1s"], [14.5, 27.2, 2, "54% C 2p, 29% H 1s"], [14.5, 37.4, 2, "38% N 2p, 36% C 2p"], [16.0, 34.3, 2, "40% N 2p, 28% C 2p"], [21.1, 50.3, 2, "35% H 1s, 30% C 2s"], [21.8, 49.9, 4, "47% C 2s, 36% H 1s"], [25.2, 326.7, 6, "92% Ga 3d"], [25.3, 353.1, 4, "100% Ga 3d"], [26.7, 70.0, 2, "47% N 2s"], [104.4, 165.6, 6, "100% Ga 3p", "DFT's"], [155.2, 87.9, 2, "99% Ga 3s", "DFT's"], [279.2, 435.5, 6, "99% C 1s", "DFT's"], [391.2, 601.4, 2, "100% N 1s", "DFT's"]], "BEB_cross_section_Å²": {"10 eV": 0.208, "12 eV": 0.86, "15 eV": 2.35, "20 eV": 5.89, "30 eV": 10.8, "50 eV": 14.7, "70 eV": 15.6, "100 eV": 15.2, "200 eV": 12.2, "500 eV": 7.39, "1000 eV": 4.58}, "its_peak": {"eV": 74, "Å²": 15.6}, "BEB_rate_coefficient_for_Maxwellian_electrons_m³_per_s": {"kT = 2 eV": 4.6e-16, "kT = 3 eV": 3.5e-15, "kT = 5 eV": 2.2e-14, "kT = 10 eV": 1.1e-13}, "agreement": "Its first level, at 8.70 eV, is 3% above ωB97M-V's vertical ionisation energy. Its peak is 9% above that on Hartree–Fock's levels, and its rate at kT = 3 eV is 11% above theirs."}, "in_ωB97M-V": {"dipole_moment_D": 0.16, "mean_polarisability_Å³": 11.5}, "atoms_in_ωB97X-D3(BJ)_Å": "Ga 0.000 0.000 0.000; C 0.535 -0.619 -1.788; H -0.026 -1.513 -2.101; H 1.609 -0.864 -1.811; H 0.366 0.170 -2.538; C -1.387 -0.784 1.149; H -1.489 -0.244 2.102; H -2.365 -0.773 0.641; H -1.155 -1.838 1.375; C 1.951 2.194 -0.012; N 0.895 1.453 0.652; H 2.904 2.176 0.550; H 1.687 3.254 -0.184; H 2.152 1.749 -1.000; H 0.668 1.817 1.564", "run_times": ["ωB97X-D3(BJ) relaxations of a neutral species, with its vibrations, and its single points in four functionals and with spin–orbit coupling, and its ions at that structure, its Hartree–Fock orbitals and its dipole in small fields, in PySCF (15 atoms): 698 s on 4 vCPUs (AMD EPYC).", "ωB97X-D3(BJ) single points of a neutral and its cation, with the neutral's Hartree–Fock orbitals and G0W0 levels, in PySCF (15 atoms): 99 s on 4 vCPUs (AMD EPYC)."]}